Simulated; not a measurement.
{"material": "ErPt₂ on BeTe(110)", "family": "metallic compounds on III–V and II–VI semiconductors", "design": {"semiconductor": "BeTe", "face": "(110)", "contact": "ErPt2"}, "name": "ErPt₂ on BeTe(110)", "semiconductor": "BeTe", "semiconductor_face": "(110)", "contact": "ErPt2", "contact_structure": "relaxed from COD 1524291", "contact_space_group": "Fd-3m", "spin": "none, so any magnetic order is left out", "terminating_element": null, "segregated_element": null, "method": "Periodic cells of alternating semiconductor and contact, each with two interfaces and its own orientation of the contact, which takes the strain. The learned potential PET-MAD chose each cell's endings and arrangement. Our DFT code then relaxed all but the semiconductor's middle in r²SCAN (PAW, 480 eV). A barrier joins r²SCAN's Fermi level to the bulk's HSE06 band edges through the electrostatic potential in that middle, with spin–orbit coupling in the valence edge. It and the interface energy are means of the cell's two interfaces. The interface energy is against the bulk semiconductor and the strained contact, whose strain energy is the learned potential's, at the chemical potentials given, which are in the middle of any range that is left free, and against the pure element for any added atoms. That with no reservoir has each cell at the potentials that favour it least, of those that the two crystals allow. A relaxation has settled once its forces are under 0.12 eV/Å and the next step promises under 0.03 eV, or once they are under 0.35 eV/Å and two steps have gained under 0.03 eV.", "check_against_measurements": {"summary": "This method failed its comparison with measurements on such contacts. Against 47 published barriers of cleanly laid contacts on III–V crystals, nearly all pure metals and two on an antimony-covered face, it was 0.30 eV off (root mean square), and 0.19 eV too low on average. The difference between two contacts on one crystal was 0.22 eV off, which is worse than the 0.17 eV of predicting none, though the difference between two semiconductors under one metal did beat that. These compounds, the ordered alloys and interface energies are unchecked. So these values are this method's, and aren't known to be a real contact's.", "properties": {}}, "known_limit": "Where our DFT code holds a lanthanide's 4f shell in the core, it uses pslibrary's PAW files with an added f projector. That projector was set by agreement with VASP, so a repeat in VASP isn't wholly independent.", "notes": ["the 4f electrons of Er are held in the core, as for a trivalent atom", "every interface is clean and at 0 K; the search lets the outer 3 to 4 Å of each crystal mix, which for a reactive metal can take up most or all of the contact, as that may be only 11 Å thick", "the search is short and can miss the lowest arrangement, and the barriers have no image lowering or band bending", "the k-mesh is shifted to leave out the zone's centre, so states at a band's very edge aren't sampled; a negative barrier means that the Fermi level lies in the band, and its size is rough", "VASP supplied the band edges' small steps from the k-mesh to the true extrema, and the spin–orbit shift", "the learned potential was given Y in place of Er", "the comparison with measurements above has no II–VI crystal; in a separate one, electron barriers on ZnS, ZnTe and CdTe were nearly 0.4 eV too low"], "caution": "Some of these results are doubtful; see the notes after them.", "electron_barrier_eV": 1.6, "hole_barrier_eV": 0.81, "hse06_band_gap_eV": 2.41, "interface_energy_J_per_m2": 0.27, "interface_energy_with_no_reservoir_J_per_m2": 1.12, "values_are": "means over the cells", "cells_without_a_result": 0, "barrier_standard_error_eV": 0.11, "barrier_standard_error_is": "from these cells' scatter", "chemical_potentials_against_the_elements_eV": {"Be": -0.47, "Te": -0.47, "Er": -1.82, "Pt": -0.91}, "cells": [{"contact_face": "(110)", "contact_strains_percent": [5.3, 5.3], "area_angstrom2": 45.3, "formula": "Be28Er13Pt22Te29", "electron_barrier_eV": 1.82, "hole_barrier_eV": 0.59, "interface_energy_J_per_m2": -0.01, "rough_electron_barriers_at_the_semiconductors_upper_and_lower_faces_from_the_field_in_its_middle_eV": [1.58, 2.06], "k_mesh": [6, 4, 1], "largest_force_eV_per_angstrom": 0.11, "relaxation_settled": true, "thickest_mixed_layer_angstrom": 3.0, "contact_atoms": 35, "contact_atoms_over_3.6_angstrom_from_the_semiconductors": 18, "structure_from_the_learned_potential": {"lattice_angstrom": [[0.0, 5.66, 0.0], [-8.005, 0.0, 0.0], [-1.789, -2.698, 44.486]], "species": ["Pt", "Pt", "Er", "Er", "Pt", "Pt", "Pt", "Pt", "Te", "Er", "Be", "Be", "Er", "Te", "Te", "Te", "Te", "Be", "Be", "Be", "Be", "Te", "Te", "Te", "Te", "Be", "Be", "Te", "Te", "Be", "Be", "Te", "Te", "Be", "Be", "Te", "Te", "Be", "Be", "Te", "Te", "Be", "Be", "Te", "Te", "Be", "Be", "Te", "Te", "Be", "Be", "Te", "Te", "Be", "Be", "Be", "Be", "Te", "Te", "Be", "Be", "Te", "Te", "Te", "Te", "Er", "Er", "Be", "Er", "Pt", "Pt", "Pt", "Pt", "Be", "Er", "Pt", "Pt", "Er", "Pt", "Pt", "Pt", "Er", "Er", "Pt", "Pt", "Pt", "Pt", "Er", "Er", "Pt", "Pt", "Pt"], "cartesian_positions_angstrom": [[-2.526, 2.783, -17.742], [-2.457, 5.519, -17.722], [-7.4, 4.248, -17.623], [-5.035, 1.334, -16.88], [-4.454, 4.164, -16.151], [-0.601, 1.374, -16.391], [-6.663, 5.528, -15.069], [-6.655, 2.76, -14.961], [-2.679, 1.575, -14.468], [-1.766, 4.384, -14.847], [-5.225, 4.212, -13.968], [-8.182, 1.304, -14.074], [-5.266, 1.406, -12.803], [-7.855, 5.064, -12.469], [-3.78, 4.31, -12.113], [-2.027, 1.509, -10.109], [-5.997, 1.442, -9.885], [-0.056, 0.164, -9.94], [-3.947, 5.708, -9.925], [-2.004, 2.784, -8.042], [-5.991, 2.904, -7.951], [-0.021, 4.248, -8.05], [-3.976, 4.24, -7.988], [-6.004, 1.415, -6.004], [-2.001, 1.415, -6.004], [-4.002, 0.0, -6.004], [0.0, 0.0, -6.004], [-4.002, 4.245, -4.002], [0.0, 4.245, -4.002], [-2.001, 2.83, -4.002], [-6.004, 2.83, -4.002], [-2.001, 1.415, -2.001], [-6.004, 1.415, -2.001], [0.0, 0.0, -2.001], [-4.002, 0.0, -2.001], [0.0, 4.245, 0.0], [-4.002, 4.245, 0.0], [-6.004, 2.83, 0.0], [-2.001, 2.83, 0.0], [-6.004, 1.415, 2.001], [-2.001, 1.415, 2.001], [-4.002, 0.0, 2.001], [0.0, 0.0, 2.001], [-4.002, 4.245, 4.002], [0.0, 4.245, 4.002], [-2.001, 2.83, 4.002], [-6.004, 2.83, 4.002], [-2.001, 1.415, 6.004], [-6.004, 1.415, 6.004], [0.0, 0.0, 6.004], [-4.002, 0.0, 6.004], [-8.007, 4.242, 8.016], [-4.012, 4.249, 8.031], [-6.007, 2.829, 7.994], [-2.011, 2.841, 7.974], [-0.007, 5.668, 10.016], [-4.024, 5.663, 10.048], [-2.016, 1.394, 9.945], [-6.012, 1.408, 9.996], [-1.986, 2.898, 11.806], [-6.03, 2.834, 11.944], [-7.999, 4.297, 12.065], [-4.015, 4.27, 12.113], [-6.195, 1.583, 14.069], [-2.009, 1.546, 13.836], [-1.866, 4.397, 14.771], [-5.726, 4.42, 15.108], [-4.046, 1.528, 15.223], [-0.439, 1.629, 16.636], [-7.886, 4.478, 16.83], [-3.63, 2.95, 16.885], [-3.592, 5.652, 16.823], [-5.83, 1.31, 17.743], [-1.944, 4.323, 17.914], [-5.513, 4.216, 18.796], [-8.387, 2.975, 19.258], [-8.428, 0.169, 19.275], [-3.284, 1.436, 19.331], [-6.316, 1.571, 20.37], [-2.66, 4.309, 20.088], [-4.457, -0.037, 21.732], [-7.309, 4.458, 21.681], [-1.156, 1.649, 21.842], [-4.282, 2.85, 21.772], [-2.186, 4.391, 22.766], [-6.328, 1.506, 23.018], [-8.241, 3.076, 24.275], [-3.44, 1.42, 24.258], [-5.407, 4.281, 24.387], [-8.413, 0.205, 24.293], [-6.396, 1.532, 25.652], [-2.393, 4.314, 25.412]]}, "structure_relaxed_in_r2scan": {"lattice_angstrom": [[0.0, 5.66, 0.0], [-8.005, 0.0, 0.0], [-1.887, -2.682, 44.083]], "species": ["Pt", "Pt", "Er", "Er", "Pt", "Pt", "Pt", "Pt", "Te", "Er", "Be", "Be", "Er", "Te", "Te", "Te", "Te", "Be", "Be", "Be", "Be", "Te", "Te", "Te", "Te", "Be", "Be", "Te", "Te", "Be", "Be", "Te", "Te", "Be", "Be", "Te", "Te", "Be", "Be", "Te", "Te", "Be", "Be", "Te", "Te", "Be", "Be", "Te", "Te", "Be", "Be", "Te", "Te", "Be", "Be", "Be", "Be", "Te", "Te", "Be", "Be", "Te", "Te", "Te", "Te", "Er", "Er", "Be", "Er", "Pt", "Pt", "Pt", "Pt", "Be", "Er", "Pt", "Pt", "Er", "Pt", "Pt", "Pt", "Er", "Er", "Pt", "Pt", "Pt", "Pt", "Er", "Er", "Pt", "Pt", "Pt"], "cartesian_positions_angstrom": [[-2.637, 2.7, -17.622], [-2.516, 5.459, -17.615], [-7.513, 4.281, -17.571], [-5.104, 1.309, -16.922], [-4.483, 4.152, -15.996], [-0.822, 1.356, -16.194], [-6.715, 5.515, -15.172], [-6.68, 2.7, -15.013], [-2.534, 1.688, -14.07], [-1.882, 4.476, -14.852], [-5.601, 4.206, -13.744], [-8.137, 1.208, -14.012], [-5.295, 1.374, -12.88], [-7.797, 4.912, -12.438], [-3.835, 4.349, -12.143], [-1.986, 1.495, -10.091], [-5.973, 1.47, -9.953], [-0.005, 0.164, -9.895], [-3.938, 5.713, -9.948], [-1.987, 2.785, -8.038], [-5.968, 2.889, -7.968], [0.005, 4.242, -8.039], [-3.964, 4.248, -8.005], [-6.004, 1.415, -6.004], [-2.001, 1.415, -6.004], [-4.002, 0.0, -6.004], [0.0, 0.0, -6.004], [-4.002, 4.245, -4.002], [0.0, 4.245, -4.002], [-2.001, 2.83, -4.002], [-6.004, 2.83, -4.002], [-2.001, 1.415, -2.001], [-6.004, 1.415, -2.001], [0.0, 0.0, -2.001], [-4.002, 0.0, -2.001], [0.0, 4.245, 0.0], [-4.002, 4.245, 0.0], [-6.004, 2.83, 0.0], [-2.001, 2.83, 0.0], [-6.004, 1.415, 2.001], [-2.001, 1.415, 2.001], [-4.002, 0.0, 2.001], [0.0, 0.0, 2.001], [-4.002, 4.245, 4.002], [0.0, 4.245, 4.002], [-2.001, 2.83, 4.002], [-6.004, 2.83, 4.002], [-2.001, 1.415, 6.004], [-6.004, 1.415, 6.004], [0.0, 0.0, 6.004], [-4.002, 0.0, 6.004], [-7.98, 4.247, 8.029], [-3.984, 4.251, 8.043], [-5.979, 2.824, 8.019], [-1.984, 2.834, 7.994], [0.041, 5.662, 10.049], [-3.972, 5.658, 10.077], [-1.969, 1.402, 9.978], [-5.962, 1.411, 10.041], [-1.916, 2.889, 11.863], [-5.95, 2.83, 12.01], [-7.926, 4.29, 12.092], [-3.946, 4.273, 12.159], [-5.98, 1.608, 14.19], [-1.773, 1.543, 13.879], [-1.748, 4.398, 14.852], [-5.563, 4.447, 15.232], [-3.778, 1.556, 15.293], [-0.521, 1.689, 16.802], [-7.769, 4.579, 16.848], [-3.513, 2.956, 16.984], [-3.399, 5.639, 16.858], [-5.792, 1.184, 17.432], [-1.81, 4.289, 17.836], [-5.587, 4.181, 18.792], [-8.41, 3.049, 19.315], [-8.675, 0.234, 19.312], [-3.477, 1.376, 19.305], [-6.357, 1.463, 20.12], [-2.824, 4.239, 19.924], [-4.639, -0.13, 21.606], [-7.478, 4.595, 21.598], [-1.311, 1.777, 21.744], [-4.399, 2.767, 21.646], [-2.36, 4.372, 22.608], [-6.521, 1.503, 22.788], [-8.297, 3.189, 24.079], [-3.624, 1.268, 24.063], [-5.463, 4.136, 24.134], [-8.641, 0.283, 24.068], [-6.558, 1.495, 25.416], [-2.456, 4.288, 25.263]]}}, {"contact_face": "(100)", "contact_strains_percent": [5.3, -0.7], "area_angstrom2": 90.6, "formula": "Be48Er26Pt42Te53", "electron_barrier_eV": 1.51, "hole_barrier_eV": 0.89, "interface_energy_J_per_m2": 0.36, "rough_electron_barriers_at_the_semiconductors_upper_and_lower_faces_from_the_field_in_its_middle_eV": [1.58, 1.45], "k_mesh": [6, 2, 1], "largest_force_eV_per_angstrom": 0.175, "relaxation_settled": true, "thickest_mixed_layer_angstrom": 2.5, "contact_atoms": 68, "contact_atoms_over_3.6_angstrom_from_the_semiconductors": 36, "structure_from_the_learned_potential": {"lattice_angstrom": [[0.0, 5.66, 0.0], [-16.009, 0.0, 0.0], [-3.176, 0.513, 40.964]], "species": ["Pt", "Pt", "Pt", "Pt", "Pt", "Pt", "Er", "Er", "Er", "Pt", "Be", "Pt", "Pt", "Pt", "Pt", "Pt", "Te", "Er", "Be", "Be", "Er", "Er", "Er", "Te", "Te", "Te", "Te", "Te", "Te", "Te", "Te", "Be", "Be", "Be", "Be", "Be", "Be", "Be", "Be", "Te", "Te", "Te", "Te", "Te", "Te", "Te", "Te", "Be", "Be", "Be", "Be", "Te", "Te", "Te", "Te", "Be", "Be", "Be", "Be", "Te", "Te", "Te", "Te", "Be", "Be", "Be", "Be", "Te", "Te", "Te", "Te", "Be", "Be", "Be", "Be", "Te", "Te", "Te", "Te", "Be", "Be", "Be", "Be", "Te", "Te", "Te", "Te", "Be", "Be", "Be", "Be", "Te", "Te", "Te", "Te", "Be", "Be", "Be", "Be", "Te", "Te", "Te", "Te", "Be", "Be", "Be", "Be", "Te", "Be", "Be", "Te", "Be", "Be", "Te", "Te", "Te", "Te", "Te", "Te", "Er", "Er", "Er", "Er", "Pt", "Pt", "Pt", "Pt", "Pt", "Pt", "Be", "Er", "Pt", "Er", "Er", "Pt", "Pt", "Pt", "Pt", "Pt", "Er", "Er", "Er", "Pt", "Pt", "Pt", "Pt", "Pt", "Pt", "Er", "Er", "Er", "Pt", "Pt", "Pt", "Pt", "Pt", "Pt", "Er", "Er", "Er", "Pt", "Pt", "Pt", "Pt", "Pt", "Pt", "Er", "Er", "Er"], "cartesian_positions_angstrom": [[-6.474, 1.446, -17.257], [-1.186, 1.168, -17.179], [-11.846, 1.259, -17.152], [-9.178, 1.62, -17.074], [-14.553, 0.996, -16.857], [-3.827, 1.392, -16.7], [-8.039, 4.322, -16.092], [-2.996, 4.405, -15.234], [-13.032, 4.848, -14.991], [-0.49, 2.961, -15.153], [-2.191, 1.549, -15.139], [-5.652, 2.86, -15.086], [-5.697, 5.766, -15.068], [-10.426, 2.998, -15.085], [-10.328, 5.925, -15.059], [-0.48, 5.713, -14.822], [-13.873, 2.026, -14.437], [-7.96, 1.466, -13.774], [-5.976, 4.318, -13.385], [-10.059, 4.473, -13.391], [-4.392, 1.501, -12.887], [-11.452, 1.685, -12.682], [-0.343, 1.889, -12.497], [-15.738, 4.711, -12.315], [-3.802, 4.323, -12.037], [-8.017, 4.307, -12.03], [-12.087, 4.497, -11.926], [-5.996, 1.372, -10.126], [-14.03, 1.564, -10.048], [-2.033, 1.413, -9.985], [-9.975, 1.417, -9.985], [-15.965, 5.719, -9.972], [-3.994, 5.607, -9.931], [-8.0, 5.608, -9.963], [-12.051, 5.75, -9.853], [-6.002, 2.783, -8.048], [-9.999, 2.848, -7.992], [-14.014, 2.855, -7.984], [-1.994, 2.848, -7.986], [-0.0, 4.254, -8.03], [-4.01, 4.2, -7.983], [-7.983, 4.216, -7.986], [-12.012, 4.241, -7.968], [-14.008, 1.415, -6.004], [-10.006, 1.415, -6.004], [-6.004, 1.415, -6.004], [-2.001, 1.415, -6.004], [-12.007, 0.0, -6.004], [-8.005, 0.0, -6.004], [-4.002, 0.0, -6.004], [0.0, 0.0, -6.004], [-12.007, 4.245, -4.002], [-8.005, 4.245, -4.002], [-4.002, 4.245, -4.002], [0.0, 4.245, -4.002], [-10.006, 2.83, -4.002], [-6.004, 2.83, -4.002], [-2.001, 2.83, -4.002], [-14.008, 2.83, -4.002], [-10.006, 1.415, -2.001], [-6.004, 1.415, -2.001], [-2.001, 1.415, -2.001], [-14.008, 1.415, -2.001], [-8.005, 0.0, -2.001], [-4.002, 0.0, -2.001], [0.0, 0.0, -2.001], [-12.007, 0.0, -2.001], [-8.005, 4.245, 0.0], [-4.002, 4.245, 0.0], [0.0, 4.245, 0.0], [-12.007, 4.245, 0.0], [-6.004, 2.83, 0.0], [-2.001, 2.83, 0.0], [-14.008, 2.83, 0.0], [-10.006, 2.83, 0.0], [-6.004, 1.415, 2.001], [-2.001, 1.415, 2.001], [-14.008, 1.415, 2.001], [-10.006, 1.415, 2.001], [-4.002, 0.0, 2.001], [0.0, 0.0, 2.001], [-12.007, 0.0, 2.001], [-8.005, 0.0, 2.001], [-4.002, 4.245, 4.002], [0.0, 4.245, 4.002], [-12.007, 4.245, 4.002], [-8.005, 4.245, 4.002], [-2.001, 2.83, 4.002], [-14.008, 2.83, 4.002], [-10.006, 2.83, 4.002], [-6.004, 2.83, 4.002], [-2.001, 1.415, 6.004], [-14.008, 1.415, 6.004], [-10.006, 1.415, 6.004], [-6.004, 1.415, 6.004], [0.0, 0.0, 6.004], [-12.007, 0.0, 6.004], [-8.005, 0.0, 6.004], [-4.002, 0.0, 6.004], [-8.005, 4.219, 7.997], [-3.989, 4.234, 8.015], [-12.042, 4.24, 8.033], [-16.0, 4.253, 8.047], [-10.032, 2.873, 7.932], [-5.992, 2.848, 7.957], [-1.988, 2.848, 7.989], [-14.026, 2.815, 8.031], [-10.03, 1.388, 9.842], [-3.953, 5.691, 9.964], [-8.018, 5.683, 9.93], [-5.994, 1.399, 9.905], [-12.053, 5.695, 9.991], [-16.007, 5.73, 10.001], [-1.985, 1.467, 10.012], [-14.016, 1.47, 10.127], [-3.927, 4.686, 12.246], [-8.082, 4.648, 12.184], [-0.009, 4.507, 12.252], [-12.092, 4.524, 12.273], [-5.992, 2.438, 12.765], [-10.014, 2.178, 12.722], [-2.114, 2.248, 13.026], [-13.996, 2.14, 13.261], [-7.842, 0.967, 14.09], [-0.259, 0.581, 14.351], [-11.577, 0.474, 14.368], [-5.851, 4.293, 14.888], [-11.498, 3.356, 14.843], [-0.368, 3.53, 14.826], [-5.772, 0.803, 15.093], [-3.109, 5.064, 15.291], [-4.194, 2.176, 15.672], [-8.655, 4.203, 15.376], [-13.898, 4.916, 15.584], [-9.716, 1.583, 16.169], [-15.021, 1.879, 16.418], [-1.666, 1.771, 16.428], [-6.896, 2.072, 16.531], [-12.352, 1.664, 16.684], [-11.212, 4.722, 17.492], [-5.896, 4.699, 17.566], [-0.602, 4.701, 17.511], [-8.663, 3.273, 18.252], [-3.213, 3.268, 18.157], [-13.773, 3.23, 18.376], [-8.372, 0.498, 18.266], [-3.252, 0.491, 18.233], [-13.989, 0.391, 18.414], [-11.1, 1.874, 19.234], [-5.765, 1.865, 19.247], [-0.488, 1.844, 19.244], [-7.288, 4.556, 20.243], [-1.956, 4.631, 20.187], [-12.629, 4.747, 20.316], [-9.931, 4.874, 20.063], [-4.587, 4.675, 20.154], [-15.287, 4.507, 20.203], [-8.427, 1.792, 21.138], [-3.14, 1.778, 21.191], [-13.778, 1.839, 21.199], [-5.94, 0.328, 22.113], [-0.55, 0.379, 22.001], [-11.179, 0.418, 22.129], [-5.813, 3.122, 22.03], [-0.661, 3.14, 22.091], [-11.051, 3.269, 21.872], [-8.397, 4.638, 22.998], [-3.146, 4.636, 23.231], [-14.102, 4.667, 23.035]]}, "structure_relaxed_in_r2scan": {"lattice_angstrom": [[0.0, 5.66, 0.0], [-16.009, 0.0, 0.0], [-3.138, 0.527, 40.649]], "species": ["Pt", "Pt", "Pt", "Pt", "Pt", "Pt", "Er", "Er", "Er", "Pt", "Be", "Pt", "Pt", "Pt", "Pt", "Pt", "Te", "Er", "Be", "Be", "Er", "Er", "Er", "Te", "Te", "Te", "Te", "Te", "Te", "Te", "Te", "Be", "Be", "Be", "Be", "Be", "Be", "Be", "Be", "Te", "Te", "Te", "Te", "Te", "Te", "Te", "Te", "Be", "Be", "Be", "Be", "Te", "Te", "Te", "Te", "Be", "Be", "Be", "Be", "Te", "Te", "Te", "Te", "Be", "Be", "Be", "Be", "Te", "Te", "Te", "Te", "Be", "Be", "Be", "Be", "Te", "Te", "Te", "Te", "Be", "Be", "Be", "Be", "Te", "Te", "Te", "Te", "Be", "Be", "Be", "Be", "Te", "Te", "Te", "Te", "Be", "Be", "Be", "Be", "Te", "Te", "Te", "Te", "Be", "Be", "Be", "Be", "Te", "Be", "Be", "Te", "Be", "Be", "Te", "Te", "Te", "Te", "Te", "Te", "Er", "Er", "Er", "Er", "Pt", "Pt", "Pt", "Pt", "Pt", "Pt", "Be", "Er", "Pt", "Er", "Er", "Pt", "Pt", "Pt", "Pt", "Pt", "Er", "Er", "Er", "Pt", "Pt", "Pt", "Pt", "Pt", "Pt", "Er", "Er", "Er", "Pt", "Pt", "Pt", "Pt", "Pt", "Pt", "Er", "Er", "Er", "Pt", "Pt", "Pt", "Pt", "Pt", "Pt", "Er", "Er", "Er"], "cartesian_positions_angstrom": [[-6.499, 1.474, -17.174], [-1.207, 1.092, -17.036], [-11.853, 1.146, -17.095], [-9.211, 1.659, -17.011], [-14.584, 0.972, -16.698], [-3.823, 1.371, -16.528], [-8.095, 4.278, -16.014], [-2.924, 4.377, -15.399], [-12.949, 4.944, -15.011], [-0.474, 2.898, -15.08], [-2.169, 1.506, -15.004], [-5.683, 2.864, -15.048], [-5.748, 5.735, -15.042], [-10.463, 3.033, -15.067], [-10.297, 5.982, -14.971], [-0.468, 5.626, -14.706], [-13.804, 2.141, -14.362], [-7.908, 1.399, -13.753], [-6.029, 4.301, -13.367], [-10.031, 4.484, -13.376], [-4.382, 1.5, -12.999], [-11.375, 1.7, -12.701], [-0.196, 1.828, -12.454], [-15.79, 4.654, -12.264], [-3.846, 4.326, -12.078], [-8.032, 4.241, -11.968], [-12.077, 4.515, -11.93], [-5.985, 1.37, -10.136], [-14.031, 1.534, -10.028], [-2.042, 1.437, -10.016], [-9.981, 1.422, -9.963], [-16.005, 5.732, -9.938], [-4.0, 5.591, -9.97], [-7.994, 5.626, -9.956], [-12.028, 5.741, -9.855], [-5.993, 2.786, -8.061], [-9.998, 2.856, -7.99], [-14.023, 2.854, -7.991], [-2.006, 2.841, -8.001], [-0.013, 4.251, -8.023], [-4.01, 4.217, -7.991], [-7.982, 4.222, -7.982], [-12.017, 4.243, -7.966], [-14.008, 1.415, -6.004], [-10.006, 1.415, -6.004], [-6.004, 1.415, -6.004], [-2.001, 1.415, -6.004], [-12.007, 0.0, -6.004], [-8.005, 0.0, -6.004], [-4.002, 0.0, -6.004], [0.0, 0.0, -6.004], [-12.007, 4.245, -4.002], [-8.005, 4.245, -4.002], [-4.002, 4.245, -4.002], [0.0, 4.245, -4.002], [-10.006, 2.83, -4.002], [-6.004, 2.83, -4.002], [-2.001, 2.83, -4.002], [-14.008, 2.83, -4.002], [-10.006, 1.415, -2.001], [-6.004, 1.415, -2.001], [-2.001, 1.415, -2.001], [-14.008, 1.415, -2.001], [-8.005, 0.0, -2.001], [-4.002, 0.0, -2.001], [0.0, 0.0, -2.001], [-12.007, 0.0, -2.001], [-8.005, 4.245, 0.0], [-4.002, 4.245, 0.0], [0.0, 4.245, 0.0], [-12.007, 4.245, 0.0], [-6.004, 2.83, 0.0], [-2.001, 2.83, 0.0], [-14.008, 2.83, 0.0], [-10.006, 2.83, 0.0], [-6.004, 1.415, 2.001], [-2.001, 1.415, 2.001], [-14.008, 1.415, 2.001], [-10.006, 1.415, 2.001], [-4.002, 0.0, 2.001], [0.0, 0.0, 2.001], [-12.007, 0.0, 2.001], [-8.005, 0.0, 2.001], [-4.002, 4.245, 4.002], [0.0, 4.245, 4.002], [-12.007, 4.245, 4.002], [-8.005, 4.245, 4.002], [-2.001, 2.83, 4.002], [-14.008, 2.83, 4.002], [-10.006, 2.83, 4.002], [-6.004, 2.83, 4.002], [-2.001, 1.415, 6.004], [-14.008, 1.415, 6.004], [-10.006, 1.415, 6.004], [-6.004, 1.415, 6.004], [0.0, 0.0, 6.004], [-12.007, 0.0, 6.004], [-8.005, 0.0, 6.004], [-4.002, 0.0, 6.004], [-7.997, 4.226, 7.998], [-3.984, 4.243, 8.012], [-12.03, 4.241, 8.023], [-16.0, 4.264, 8.046], [-10.016, 2.861, 7.97], [-5.985, 2.845, 7.986], [-1.983, 2.846, 8.02], [-14.02, 2.827, 8.049], [-10.007, 1.401, 9.907], [-3.946, 5.711, 9.96], [-7.998, 5.681, 9.942], [-5.987, 1.407, 9.951], [-12.041, 5.714, 9.967], [-16.011, 5.754, 9.997], [-1.986, 1.486, 10.05], [-14.006, 1.478, 10.127], [-3.878, 4.644, 12.204], [-8.036, 4.542, 12.176], [0.107, 4.545, 12.26], [-12.034, 4.5, 12.208], [-5.932, 2.431, 12.829], [-9.968, 2.124, 12.831], [-2.215, 2.204, 13.146], [-14.001, 2.135, 13.314], [-7.77, 0.883, 14.054], [-0.283, 0.564, 14.336], [-11.685, 0.484, 14.269], [-5.927, 4.408, 14.795], [-11.527, 3.429, 14.777], [-0.393, 3.522, 14.747], [-5.709, 0.886, 15.091], [-3.188, 5.06, 15.272], [-4.145, 2.279, 15.462], [-8.673, 4.277, 15.429], [-13.948, 4.941, 15.557], [-9.752, 1.614, 16.032], [-15.025, 1.904, 16.346], [-1.673, 1.733, 16.382], [-6.928, 2.134, 16.406], [-12.363, 1.675, 16.575], [-11.279, 4.764, 17.393], [-5.862, 4.598, 17.49], [-0.668, 4.696, 17.412], [-8.689, 3.269, 18.148], [-3.28, 3.202, 18.052], [-13.771, 3.249, 18.254], [-8.323, 0.503, 18.123], [-3.275, 0.437, 18.141], [-14.01, 0.417, 18.314], [-11.046, 1.899, 19.068], [-5.746, 1.778, 19.072], [-0.45, 1.846, 19.143], [-7.303, 4.516, 20.111], [-1.979, 4.502, 20.031], [-12.637, 4.775, 20.186], [-9.946, 4.932, 19.883], [-4.611, 4.655, 20.065], [-15.309, 4.511, 20.059], [-8.369, 1.75, 20.996], [-3.133, 1.765, 21.032], [-13.706, 1.851, 21.009], [-5.989, 0.215, 22.061], [-0.653, 0.317, 21.838], [-11.166, 0.394, 21.986], [-5.827, 2.998, 21.828], [-0.635, 3.069, 21.908], [-11.033, 3.242, 21.624], [-8.455, 4.609, 22.774], [-3.051, 4.636, 23.024], [-14.128, 4.671, 22.785]]}}, {"contact_face": "(100)", "contact_strains_percent": [5.3, -0.7], "area_angstrom2": 90.6, "formula": "Be48Er25Pt42Te52", "electron_barrier_eV": 1.47, "hole_barrier_eV": 0.94, "interface_energy_J_per_m2": 0.47, "rough_electron_barriers_at_the_semiconductors_upper_and_lower_faces_from_the_field_in_its_middle_eV": [1.53, 1.41], "k_mesh": [4, 2, 1], "largest_force_eV_per_angstrom": 0.119, "relaxation_settled": true, "thickest_mixed_layer_angstrom": 0.9, "contact_atoms": 67, "contact_atoms_over_3.6_angstrom_from_the_semiconductors": 41, "structure_from_the_learned_potential": {"lattice_angstrom": [[-8.005, 0.0, 0.0], [-4.002, -11.32, 0.0], [2.278, 6.127, 40.673]], "species": ["Pt", "Pt", "Pt", "Pt", "Pt", "Pt", "Er", "Er", "Er", "Pt", "Pt", "Pt", "Pt", "Pt", "Pt", "Er", "Er", "Be", "Te", "Er", "Er", "Te", "Te", "Te", "Te", "Te", "Be", "Be", "Te", "Be", "Te", "Be", "Be", "Be", "Be", "Be", "Te", "Te", "Te", "Te", "Te", "Te", "Te", "Te", "Be", "Be", "Be", "Be", "Te", "Te", "Te", "Te", "Be", "Be", "Be", "Be", "Te", "Te", "Te", "Te", "Be", "Be", "Be", "Be", "Te", "Te", "Te", "Te", "Be", "Be", "Be", "Be", "Te", "Te", "Te", "Te", "Be", "Be", "Be", "Be", "Te", "Te", "Te", "Te", "Be", "Be", "Be", "Be", "Te", "Te", "Te", "Te", "Be", "Be", "Be", "Be", "Te", "Te", "Te", "Te", "Be", "Be", "Be", "Be", "Be", "Be", "Te", "Be", "Be", "Te", "Te", "Te", "Te", "Te", "Te", "Te", "Be", "Be", "Er", "Be", "Er", "Er", "Pt", "Pt", "Pt", "Pt", "Pt", "Pt", "Er", "Er", "Er", "Pt", "Pt", "Pt", "Pt", "Pt", "Pt", "Er", "Er", "Er", "Pt", "Pt", "Pt", "Pt", "Pt", "Pt", "Er", "Er", "Er", "Pt", "Pt", "Pt", "Pt", "Pt", "Pt", "Er", "Er", "Er", "Pt", "Pt", "Pt", "Pt", "Pt", "Pt", "Er", "Er", "Er"], "cartesian_positions_angstrom": [[-11.194, -10.272, -17.17], [-4.948, -4.792, -16.952], [-0.97, -1.014, -16.864], [-6.961, -6.766, -16.89], [-9.307, -8.267, -16.808], [-2.986, -2.923, -16.594], [-3.981, -7.586, -16.103], [-3.754, -0.372, -15.483], [-8.627, -2.921, -14.753], [-6.734, -0.618, -15.189], [-8.967, -6.28, -14.922], [-7.298, -8.792, -15.095], [-4.987, -10.181, -15.189], [-3.222, -4.826, -14.751], [-5.416, -3.042, -14.795], [-6.308, -5.704, -14.321], [-9.764, -9.318, -13.633], [-5.99, -1.451, -13.284], [-3.794, -6.888, -12.88], [-5.855, -9.314, -12.713], [-3.934, -3.601, -12.404], [-3.943, -0.582, -12.242], [-8.166, -0.888, -12.329], [-7.989, -7.109, -12.156], [-5.989, -4.253, -10.137], [-10.078, -9.801, -10.114], [-7.996, -5.769, -10.112], [0.008, 0.027, -9.971], [-1.955, -4.235, -10.089], [-8.065, -11.128, -9.861], [-5.985, -9.888, -9.764], [-3.972, -5.411, -9.589], [-5.995, -2.857, -8.024], [-9.988, -8.513, -8.04], [-1.994, -2.83, -8.017], [-6.025, -8.414, -7.903], [-4.017, -1.435, -8.035], [-7.983, -1.454, -8.032], [-8.018, -7.048, -8.028], [-3.984, -7.101, -7.964], [-10.006, -9.905, -6.004], [-6.004, -9.905, -6.004], [-6.004, -4.245, -6.004], [-2.001, -4.245, -6.004], [-8.005, -5.66, -6.004], [-4.002, -5.66, -6.004], [-4.002, 0.0, -6.004], [-8.005, 0.0, -6.004], [-8.005, -7.075, -4.002], [-4.002, -7.075, -4.002], [-4.002, -1.415, -4.002], [-8.005, -1.415, -4.002], [-6.004, -2.83, -4.002], [-2.001, -2.83, -4.002], [-6.004, -8.49, -4.002], [-10.006, -8.49, -4.002], [-6.004, -4.245, -2.001], [-2.001, -4.245, -2.001], [-6.004, -9.905, -2.001], [-10.006, -9.905, -2.001], [-4.002, 0.0, -2.001], [-8.005, 0.0, -2.001], [-4.002, -5.66, -2.001], [-8.005, -5.66, -2.001], [-4.002, -1.415, 0.0], [-8.005, -1.415, 0.0], [-4.002, -7.075, 0.0], [-8.005, -7.075, 0.0], [-6.004, -8.49, 0.0], [-10.006, -8.49, 0.0], [-2.001, -2.83, 0.0], [-6.004, -2.83, 0.0], [-6.004, -9.905, 2.001], [-10.006, -9.905, 2.001], [-2.001, -4.245, 2.001], [-6.004, -4.245, 2.001], [-4.002, -5.66, 2.001], [-8.005, -5.66, 2.001], [0.0, 0.0, 2.001], [-4.002, 0.0, 2.001], [-4.002, -7.075, 4.002], [-8.005, -7.075, 4.002], [-8.005, -1.415, 4.002], [-4.002, -1.415, 4.002], [-2.001, -2.83, 4.002], [-6.004, -2.83, 4.002], [-10.006, -8.49, 4.002], [-6.004, -8.49, 4.002], [-2.001, -4.245, 6.004], [-6.004, -4.245, 6.004], [-10.006, -9.905, 6.004], [-6.004, -9.905, 6.004], [0.0, 0.0, 6.004], [-4.002, 0.0, 6.004], [-8.005, -5.66, 6.004], [-4.002, -5.66, 6.004], [-8.014, -7.086, 7.965], [-8.0, -1.449, 7.973], [-4.002, -7.077, 7.983], [-4.006, -1.427, 8.041], [-6.007, -8.472, 7.994], [-5.999, -2.834, 7.988], [-10.013, -8.466, 7.994], [-2.005, -2.845, 8.038], [-12.008, -11.199, 9.778], [-8.023, -5.674, 9.929], [-5.994, -9.869, 9.986], [-4.02, 0.115, 9.924], [-3.98, -5.671, 9.949], [-6.007, -4.28, 9.98], [-10.026, -9.824, 10.049], [-2.005, -4.238, 10.128], [-7.978, -7.287, 11.878], [-4.05, -7.036, 12.044], [-8.006, -0.993, 11.972], [-4.184, -0.768, 12.248], [-9.668, -9.062, 12.522], [-2.114, -1.673, 12.877], [-5.992, -3.133, 12.813], [-6.235, -6.209, 13.138], [-5.701, -9.41, 13.178], [-9.817, -5.122, 13.214], [-8.537, -10.101, 14.196], [-8.784, -2.626, 14.321], [-10.888, -8.538, 14.386], [-4.5, -5.485, 14.382], [-7.158, -4.791, 14.574], [-2.35, -0.424, 14.775], [-7.174, -0.026, 14.804], [-3.581, -3.13, 15.558], [-7.983, -7.344, 15.33], [-6.606, -2.5, 16.127], [-6.93, -9.753, 16.44], [-2.628, -6.335, 16.195], [-4.632, -0.52, 16.449], [-4.972, -7.879, 16.037], [-8.875, -4.13, 16.505], [-5.742, -5.28, 17.109], [-1.444, -1.26, 17.248], [-9.967, -9.127, 17.129], [-8.77, -6.149, 18.217], [-4.918, -2.49, 18.304], [-4.68, -9.725, 18.051], [-6.661, -7.899, 18.312], [-2.944, -4.436, 18.152], [-6.809, -0.534, 18.089], [-7.706, -3.397, 19.111], [-3.773, 0.487, 19.104], [-3.79, -7.104, 19.107], [-8.78, -8.057, 20.061], [-4.708, -4.403, 20.186], [-0.903, -0.324, 19.922], [-6.89, -6.092, 20.262], [-2.729, -2.441, 19.929], [-10.753, -9.963, 20.021], [-9.786, -5.21, 20.96], [-5.862, -1.379, 20.984], [-5.72, -9.0, 21.069], [-4.967, -6.217, 22.202], [-8.675, -2.242, 21.693], [-8.766, -9.964, 21.92], [-10.893, -7.993, 21.838], [-6.684, -4.079, 22.013], [-2.836, -0.565, 21.82], [-3.91, -3.399, 22.886], [-7.404, 0.745, 23.17], [-7.896, -7.211, 23.042]]}, "structure_relaxed_in_r2scan": {"lattice_angstrom": [[-8.005, 0.0, 0.0], [-4.002, -11.32, 0.0], [2.289, 6.158, 40.43]], "species": ["Pt", "Pt", "Pt", "Pt", "Pt", "Pt", "Er", "Er", "Er", "Pt", "Pt", "Pt", "Pt", "Pt", "Pt", "Er", "Er", "Be", "Te", "Er", "Er", "Te", "Te", "Te", "Te", "Te", "Be", "Be", "Te", "Be", "Te", "Be", "Be", "Be", "Be", "Be", "Te", "Te", "Te", "Te", "Te", "Te", "Te", "Te", "Be", "Be", "Be", "Be", "Te", "Te", "Te", "Te", "Be", "Be", "Be", "Be", "Te", "Te", "Te", "Te", "Be", "Be", "Be", "Be", "Te", "Te", "Te", "Te", "Be", "Be", "Be", "Be", "Te", "Te", "Te", "Te", "Be", "Be", "Be", "Be", "Te", "Te", "Te", "Te", "Be", "Be", "Be", "Be", "Te", "Te", "Te", "Te", "Be", "Be", "Be", "Be", "Te", "Te", "Te", "Te", "Be", "Be", "Be", "Be", "Be", "Be", "Te", "Be", "Be", "Te", "Te", "Te", "Te", "Te", "Te", "Te", "Be", "Be", "Er", "Be", "Er", "Er", "Pt", "Pt", "Pt", "Pt", "Pt", "Pt", "Er", "Er", "Er", "Pt", "Pt", "Pt", "Pt", "Pt", "Pt", "Er", "Er", "Er", "Pt", "Pt", "Pt", "Pt", "Pt", "Pt", "Er", "Er", "Er", "Pt", "Pt", "Pt", "Pt", "Pt", "Pt", "Er", "Er", "Er", "Pt", "Pt", "Pt", "Pt", "Pt", "Pt", "Er", "Er", "Er"], "cartesian_positions_angstrom": [[-11.232, -10.243, -17.139], [-4.96, -4.805, -16.874], [-0.97, -1.03, -16.793], [-7.014, -6.8, -16.792], [-9.408, -8.23, -16.629], [-2.968, -2.95, -16.478], [-4.037, -7.586, -16.075], [-3.768, -0.402, -15.49], [-8.615, -2.934, -14.713], [-6.729, -0.597, -15.173], [-8.942, -6.121, -14.804], [-7.337, -8.877, -15.073], [-4.971, -10.177, -15.127], [-3.248, -4.844, -14.673], [-5.446, -3.034, -14.789], [-6.305, -5.661, -14.344], [-9.822, -9.394, -13.78], [-5.948, -1.422, -13.279], [-3.812, -6.911, -12.875], [-5.894, -9.29, -12.749], [-3.99, -3.611, -12.415], [-3.889, -0.629, -12.227], [-8.113, -0.817, -12.334], [-7.973, -7.148, -12.182], [-6.005, -4.263, -10.134], [-10.049, -9.802, -10.073], [-8.009, -5.781, -10.135], [0.037, 0.056, -9.949], [-1.966, -4.228, -10.119], [-8.04, -11.134, -9.874], [-5.961, -9.873, -9.789], [-3.978, -5.433, -9.64], [-5.99, -2.856, -8.031], [-9.985, -8.506, -8.033], [-1.996, -2.841, -8.034], [-6.02, -8.418, -7.92], [-4.009, -1.43, -8.038], [-7.984, -1.457, -8.034], [-8.017, -7.044, -8.027], [-3.984, -7.087, -7.966], [-10.006, -9.905, -6.004], [-6.004, -9.905, -6.004], [-6.004, -4.245, -6.004], [-2.001, -4.245, -6.004], [-8.005, -5.66, -6.004], [-4.002, -5.66, -6.004], [-4.002, 0.0, -6.004], [-8.005, 0.0, -6.004], [-8.005, -7.075, -4.002], [-4.002, -7.075, -4.002], [-4.002, -1.415, -4.002], [-8.005, -1.415, -4.002], [-6.004, -2.83, -4.002], [-2.001, -2.83, -4.002], [-6.004, -8.49, -4.002], [-10.006, -8.49, -4.002], [-6.004, -4.245, -2.001], [-2.001, -4.245, -2.001], [-6.004, -9.905, -2.001], [-10.006, -9.905, -2.001], [-4.002, 0.0, -2.001], [-8.005, 0.0, -2.001], [-4.002, -5.66, -2.001], [-8.005, -5.66, -2.001], [-4.002, -1.415, 0.0], [-8.005, -1.415, 0.0], [-4.002, -7.075, 0.0], [-8.005, -7.075, 0.0], [-6.004, -8.49, 0.0], [-10.006, -8.49, 0.0], [-2.001, -2.83, 0.0], [-6.004, -2.83, 0.0], [-6.004, -9.905, 2.001], [-10.006, -9.905, 2.001], [-2.001, -4.245, 2.001], [-6.004, -4.245, 2.001], [-4.002, -5.66, 2.001], [-8.005, -5.66, 2.001], [0.0, 0.0, 2.001], [-4.002, 0.0, 2.001], [-4.002, -7.075, 4.002], [-8.005, -7.075, 4.002], [-8.005, -1.415, 4.002], [-4.002, -1.415, 4.002], [-2.001, -2.83, 4.002], [-6.004, -2.83, 4.002], [-10.006, -8.49, 4.002], [-6.004, -8.49, 4.002], [-2.001, -4.245, 6.004], [-6.004, -4.245, 6.004], [-10.006, -9.905, 6.004], [-6.004, -9.905, 6.004], [0.0, 0.0, 6.004], [-4.002, 0.0, 6.004], [-8.005, -5.66, 6.004], [-4.002, -5.66, 6.004], [-8.001, -7.079, 7.994], [-7.998, -1.438, 7.99], [-4.0, -7.087, 7.979], [-4.0, -1.421, 8.051], [-6.001, -8.489, 8.024], [-5.994, -2.84, 8.017], [-10.004, -8.467, 8.005], [-1.998, -2.852, 8.059], [-12.019, -11.203, 9.83], [-7.999, -5.685, 9.983], [-5.998, -9.86, 10.055], [-4.028, 0.121, 9.951], [-3.984, -5.697, 9.958], [-5.988, -4.295, 10.005], [-10.032, -9.82, 10.047], [-2.0, -4.276, 10.127], [-7.96, -7.224, 12.02], [-4.015, -6.99, 12.094], [-7.932, -1.165, 11.954], [-4.196, -0.828, 12.254], [-9.702, -8.994, 12.51], [-2.112, -1.689, 12.873], [-5.903, -3.264, 12.87], [-6.042, -6.556, 13.645], [-5.738, -9.383, 13.32], [-9.826, -5.044, 13.278], [-8.598, -10.092, 14.186], [-8.761, -2.604, 14.301], [-10.966, -8.636, 14.376], [-4.399, -5.258, 14.395], [-7.18, -4.838, 14.601], [-2.373, -0.412, 14.736], [-7.154, -0.08, 14.724], [-3.526, -3.034, 15.616], [-8.08, -7.337, 15.399], [-6.602, -2.505, 16.064], [-6.97, -9.745, 16.446], [-2.642, -6.416, 16.156], [-4.633, -0.51, 16.411], [-5.174, -7.822, 15.727], [-8.922, -4.05, 16.485], [-5.701, -5.257, 17.039], [-1.412, -1.165, 17.205], [-9.99, -9.185, 17.036], [-8.751, -6.107, 18.149], [-4.962, -2.496, 18.27], [-4.633, -9.618, 17.874], [-6.561, -7.796, 18.244], [-2.99, -4.492, 18.074], [-6.848, -0.557, 17.994], [-7.674, -3.397, 19.034], [-3.787, 0.513, 19.044], [-3.736, -7.124, 19.018], [-8.761, -8.062, 19.934], [-4.673, -4.407, 20.122], [-0.978, -0.179, 19.823], [-6.942, -6.025, 20.212], [-2.688, -2.416, 19.751], [-10.72, -9.979, 19.889], [-9.804, -5.177, 20.831], [-5.854, -1.347, 20.892], [-5.726, -8.952, 20.969], [-5.004, -6.195, 22.103], [-8.607, -2.179, 21.48], [-8.769, -9.938, 21.819], [-10.929, -7.979, 21.669], [-6.628, -3.983, 21.941], [-2.878, -0.623, 21.711], [-3.889, -3.386, 22.747], [-7.371, 0.786, 23.058], [-7.914, -7.182, 22.858]]}}], "notes_on_the_results": {"notes": ["in cells 2 and 3 the two interfaces together are rich in the semiconductor's anions, as the search could choose among a face's endings and add atoms; a real contact with fewer to draw on could have another barrier", "in 2 of its 3 cells the two crystals have mixed, so the interface isn't abrupt: the barrier there is that of the mixed layer found, and not of the contact's own crystal and face, and the interface energy includes the heat of that reaction, as far as this thin cell and short search let it go", "the search could add or remove atoms at the chemical potentials given, as if from a reservoir, and the interface energy includes what that gained; had the two crystals been their only source, with pure elements left over, the same cells would give 1.12 J/m², or less if those elements reacted in turn"]}, "run_times": ["structure search with the learned potential PET-MAD, 3 runs (92 to 169 atoms): 605 to 1,211 s each on 16 vCPUs (AMD EPYC).", "r²SCAN relaxation in our DFT code, 3 runs (92 to 169 atoms): 153 to 1,579 s each on 16 vCPUs (AMD EPYC, Intel Xeon).", "r²SCAN single point in our DFT code (92 atoms): 568 s on 16 vCPUs (AMD EPYC).", "r²SCAN single point in our DFT code (169 atoms): 401 s on 60 vCPUs (Intel Xeon).", "r²SCAN single point in our DFT code (167 atoms): 318 s on 16 vCPUs (Intel Xeon)."]}